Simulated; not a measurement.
{"formula": "Y6RuO12", "space_group": "R-3", "property": "lattice thermal conductivity", "of": {"temperature_K": 600}, "method": {"name": "the phonons' Boltzmann equation with three-phonon, four-phonon and isotope scattering but none by electrons or spins, and wave-like tunnelling between branches, on forces from r²SCAN", "program": "The DFT code, phono3py 4.13 and FourPhonon 1.3, with our own scripts for the force constants", "known_error": "In our test of r²SCAN near 300 K on 7 crystals with such strongly damped phonons, it was typically a factor of 1.4 from the measured value, and mostly too low. None of those was a metal or a magnet, or held hydrogen."}, "notes": ["The crystal is taken as perfectly ordered, and any mixing of its elements on one kind of site, as in a solid solution, would usually lower the conductivity, and greatly if their masses differ widely.", "The conductivity is a mean over directions, for the perfect lattice as it is at 0 K, whether or not that survives to this temperature.", "The force constants were fitted to the forces in 74 randomly displaced supercells, without the long-range forces of Born charges, which need a gap.", "In r²SCAN the crystal has no gap, or one of under 0.1 eV. Heat that electrons carry, which is most of a good metal's, is left out, and so is their scattering of phonons. In our test, InAs, InSb and black phosphorus, whose calculated gaps are under 0.1 eV, came within 13% of their measured conductivities. Cu, TiC and θ-TaN came within 15% of the lattice's part in published calculations that have that scattering, but W was 4 times as high. Al was about 2 to 3.5 times as high as published even without it. TiN, HfN, TaC and NbC, which were checked for their high values, were 4 to 9 times as high as published lattice parts.", "The strongest bonds set the cubic forces' share, which says little of a loosely held atom.", "The carriers' medians are weighted by the heat that each mode carries, and that of the free path needn't be the product of the other two. These medians follow whichever modes still carry the heat, so more scattering can raise them.", "Branches are counted from the lowest at each wavevector.", "The phonons' mesh has 375 wavevectors, and a listed mode's share of the heat is that of all its equivalent wavevectors together. The modes nearest Γ also stand for the longer waves that the mesh misses, so their shares, and those of the lowest frequencies, depend on the mesh. The four-phonon rates are sampled at random, so the lifetime and share of a mode that is scattered mostly that way can be far off.", "Tunnelling between branches is in the conductivity, and is left out of the shares of the heat and of the medians.", "The grains' walls are taken to scatter every phonon. The values by axis within one grain have the bulk crystal's tunnelling.", "An element's sites are numbered in the order in which the structure lists them.", "The heat capacity and the diffusivity too are the vibrations' alone.", "The supercells' electrons are smeared by 0.2 eV, which weakens any anomaly that comes from the Fermi surface.", "Wavevectors q are in the reciprocal axes of the conventional cell.", "The remaining notes are on the crystal's structure and ground state.", "r²SCAN can choose the wrong magnetic order, or give one to a crystal that really has none."], "caution": "Some of these results are doubtful; see the notes after them.", "values": {"conductivity_W_per_m_K": 1.9, "conductivity_by_axis_W_per_m_K": {"a": 1.8, "b": 1.8, "c": 2.1}, "isotopically_pure_conductivity_W_per_m_K": 1.9, "conductivity_in_100_nm_grains_W_per_m_K": 1.7, "conductivity_by_axis_within_one_100_nm_grain_W_per_m_K": {"a": 1.6, "b": 1.6, "c": 1.9}, "frequency_below_which_heat_is_carried_in_100_nm_grains_cm-1": {"50%": 69, "90%": 288}, "percent_of_heat_by_the_lowest_three_branches_in_100_nm_grains": 74, "lattice_thermal_diffusivity_mm2_per_s": 0.67, "isochoric_heat_capacity_MJ_per_m3_K": 2.9, "heat_carriers": {"median_free_path_nm": 13, "median_speed_km_per_s": 3.4, "median_lifetime_ps": 3.3, "percent_of_heat_capacity_that_carries_half_the_heat": 0.44}, "frequency_below_which_heat_is_carried_cm-1": {"50%": 60, "90%": 224}, "percent_of_heat_by_frequency_cm-1": {"0 to 50": 34, "50 to 100": 44, "100 to 150": 7, "150 to 200": 4, "200 to 250": 2, "250 to 300": 1, "300 to 350": 1, "350 to 400": 2, "400 to 450": 2, "over 450": 4}, "percent_of_heat_by_branch": {"1": 19, "2": 37, "3": 23, "4": 2, "5": 1, "6": 1, "7 to 57": 18}, "modes_that_carry_the_most_heat": [{"branch": 2, "at": "q = (1/5, 0, 0)", "equivalent_wavevectors": 6, "frequency_cm-1": 28, "speed_km_per_s": 3.6, "lifetime_ps": 24, "percent_of_heat": 11.4}, {"branch": 3, "at": "q = (1/5, 0, 0)", "equivalent_wavevectors": 6, "frequency_cm-1": 51, "speed_km_per_s": 6.1, "lifetime_ps": 3.8, "percent_of_heat": 5.3}, {"branch": 3, "at": "q = (0, 0, 1/5)", "equivalent_wavevectors": 2, "frequency_cm-1": 50, "speed_km_per_s": 6.7, "lifetime_ps": 8.3, "percent_of_heat": 4.6}, {"branch": 3, "at": "q = (0, 1/5, 1/5)", "equivalent_wavevectors": 6, "frequency_cm-1": 70, "speed_km_per_s": 5.9, "lifetime_ps": 3.8, "percent_of_heat": 4.3}, {"branch": 3, "at": "q = (1/5, 0, 1/5)", "equivalent_wavevectors": 6, "frequency_cm-1": 68, "speed_km_per_s": 5.8, "lifetime_ps": 3.3, "percent_of_heat": 3.4}, {"branch": 2, "at": "q = (1/5, 0, 1/5)", "equivalent_wavevectors": 6, "frequency_cm-1": 39, "speed_km_per_s": 3.5, "lifetime_ps": 6.5, "percent_of_heat": 2.6}, {"branch": 1, "at": "q = (0, 0, 1/5)", "equivalent_wavevectors": 2, "frequency_cm-1": 26, "speed_km_per_s": 3.6, "lifetime_ps": 15, "percent_of_heat": 2.4}, {"branch": 2, "at": "q = (0, 0, 1/5)", "equivalent_wavevectors": 2, "frequency_cm-1": 26, "speed_km_per_s": 3.6, "lifetime_ps": 15, "percent_of_heat": 2.4}], "heat_capacity_weighted_anharmonic_linewidth_percent_of_frequency": 6.3, "cubic_forces_at_classical_thermal_displacements_percent_of_harmonic": 23, "four_phonon_percent_of_heat_carrying_phonons_scattering": 15, "tunnelling_percent_of_conductivity": 35}, "structure": {"cell": {"a": 9.736, "c": 9.324}, "sites": [["Y", "18f", 0.0433, 0.2555, 0.6446], ["Ru", "3a", 0, 0, 0], ["O", "18f", 0.0328, 0.2241, 0.401], ["O", "18f", 0.0406, 0.1848, 0.889]], "relaxed_in": "r²SCAN", "starting_structure": "a calculated one from the Alexandria database"}, "ground_state": {"method": "r²SCAN", "program": "dft", "energy_above_hull_meV_per_atom": 14, "magnetic_order": "ferromagnetic", "kind_of_order_is_decided_in_this_method": false}, "notes_on_the_results": {"notes": ["The forces are those of the ferromagnetic state that was calculated, at 0 K. Its spins then have less symmetry than the crystal, so the fit averages the force constants over their domains, and misses the harmonic forces by 2.0%. Heat that the spins carry is left out, and so is their scattering of phonons. That scattering would lower the lattice's part, above all where the spins are disordered.", "The conductivity would be 13% higher without four-phonon scattering, and unchanged in the relaxation-time approximation.", "Our own correction for the longest sound waves, which phono3py's mesh samples poorly, gives 12% of the conductivity.", "Tunnelling isn't calculated again for the mean values without four-phonon scattering, with one isotope of each element and in grains, but is held at 0.67 W/(m K).", "By the fitted force constants, the lowest optical mode at Γ is 111 cm⁻¹, with 88% of its kinetic energy on Y and 12% on O; and the lowest mode of the waves that double the cell, at q = (0, 1/2, 1), is 71 cm⁻¹, with 76% of its kinetic energy on Y and 24% on O (15% on O2).", "At 600 K its phonons are strongly damped. Heat then also shifts their frequencies, which is left out, and can change the value by a third or more.", "A separate calculation of its harmonic spectrum, by frozen waves, found no imaginary mode at its own wavevectors.", "The remaining notes are on the crystal's structure and ground state.", "The magnetic order is undecided, since the lowest states are too close to rank with confidence.", "A distortion to a lower symmetry strains the crystal by up to 0.7% and shifts atoms by up to 0.04 Å, which is averaged out in the structure that is given.", "Without a U, the gap in r²SCAN of a compound with moments on an open d shell can be several times too narrow.", "The ground state leaves out spin–orbit coupling, which is strong on Ru, and can change or remove the moments, and with them the order and any gap."]}, "run_times": {"this_property": ["Drawing of randomly displaced supercells: 2 s on 4 vCPUs (AMD EPYC).", "r²SCAN single point, 78 runs (spin-polarised): from 41 s (57 atoms, 24 k-points) to 6.4 min (95 atoms, 36 k-points) on 16 vCPUs (AMD EPYC), summing to 2.3 h.", "phono3py and FourPhonon, phonon Boltzmann transport with three-phonon scattering and randomly sampled four-phonon processes, after a fit of force constants to given forces (19 atoms, 375 three-phonon q-points): 2.8 min on 16 vCPUs (Intel Xeon).", "Together these used 38 vCPU-hours."]}}